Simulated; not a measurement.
{"formula": "Cs3CdI5", "space_group": "Pnma", "property": "dielectric response", "method": {"name": "r²SCAN perturbation theory for the field, and r²SCAN+rVV10 finite displacements for the vibrations, at 0 K", "program": "dft", "known_error": "In our tests against measurements, in r²SCAN, electronic permittivities of main-group and closed-shell compounds were typically 4% too high (65 crystals), and static ones under 20 were 4% off (85, mostly measured at room temperature)."}, "notes": ["The indices and the reflectance, at normal incidence, hold well below the gap and above the vibrations, and the polarisability is by Clausius and Mossotti's relation. A single permittivity is a mean over directions, and the single index and the reflectance follow from the mean electronic permittivity. The principal indices are listed lowest first, and the birefringence is their spread.", "Tensors have x along a and y in the plane of a and b, and a Born tensor is that of the atom at its site's listed position, with a row for each direction of the field. An element's sites are numbered in the structure's order.", "The listed frequencies are harmonic, at Γ and transverse, with each degenerate set given once. Stability away from Γ wasn't calculated.", "The values leave out spin–orbit coupling.", "The remaining notes are on the crystal's structure and ground state.", "The gap of a halide in r²SCAN+rVV10 is typically 25 to 35% too narrow, by our tests.", "With spin–orbit coupling a gap in r²SCAN+rVV10 is usually too narrow, so it needn't be nearer the real one than the gap without."], "caution": "Some of these results are doubtful; see the notes after them.", "structure": {"cell": {"a": 9.924, "b": 11.838, "c": 14.641}, "sites": [["Cs", "4c", 0.0735, 0.25, 0.0513], ["Cs", "8d", 0.074, 0.0135, 0.3283], ["Cd", "4c", 0.1897, 0.25, 0.6068], ["I", "4c", 0.1294, 0.25, 0.7925], ["I", "4c", 0.3156, 0.25, 0.2647], ["I", "4c", 0.4524, 0.25, 0.9963], ["I", "8d", 0.1885, 0.5473, 0.0609]], "relaxed_in": "r²SCAN+rVV10", "starting_structure": "a calculated one from the Materials Project"}, "values": {"static_permittivity": 6.39, "electronic_permittivity": 3.23, "ionic_permittivity": 3.16, "refractive_index": 1.8, "principal_refractive_indices": [1.787, 1.796, 1.808], "birefringence": 0.021, "reflectance_below_the_gap": 0.081, "electronic_polarisability_Å3_per_formula_unit": 43.8, "static_permittivity_tensor": [[6.41, 0, 0], [0, 6.37, 0], [0, 0, 6.39]], "electronic_permittivity_tensor": [[3.19, 0, 0], [0, 3.27, 0], [0, 0, 3.22]], "born_charges_e": [{"site": "Cs1", "mean": 1.32, "tensor": [[1.42, 0, 0.04], [0, 1.24, 0], [-0.01, 0, 1.32]]}, {"site": "Cs2", "mean": 1.27, "tensor": [[1.19, 0.11, -0.08], [0.06, 1.4, 0.05], [-0.1, 0.03, 1.21]]}, {"site": "Cd", "mean": 1.94, "tensor": [[1.79, 0, 0.03], [0, 2.07, 0], [0.08, 0, 1.96]]}, {"site": "I1", "mean": -1.13, "tensor": [[-0.83, 0, 0.12], [0, -0.89, 0], [0.14, 0, -1.67]]}, {"site": "I2", "mean": -1.28, "tensor": [[-1.33, 0, -0.01], [0, -1.26, 0], [-0.05, 0, -1.25]]}, {"site": "I3", "mean": -1.12, "tensor": [[-1.38, 0, 0.3], [0, -0.99, 0], [0.31, 0, -0.98]]}, {"site": "I4", "mean": -1.13, "tensor": [[-1.02, -0.32, -0.09], [-0.28, -1.49, -0.13], [-0.04, -0.17, -0.9]]}], "infrared_active_frequencies_cm-1": [21, 23, 24, 29, 30, 32, 34, 36, 36, 37, 39, 40, 43, 45, 45, 45, 46, 46, 50, 51, 55, 55, 56, 57, 60, 65, 65, 66, 66, 68, 75, 76, 78, 126, 127, 145, 147, 152, 152, 162], "permittivity_that_each_adds": [0.16, 0.07, 0.03, 0.03, 0.0, 0.17, 0.0, 0.01, 0.22, 0.01, 0.09, 0.01, 0.01, 0.0, 0.37, 0.01, 0.01, 0.06, 0.17, 0.1, 0.0, 0.17, 0.12, 0.0, 0.3, 0.02, 0.0, 0.37, 0.03, 0.14, 0.13, 0.05, 0.04, 0.0, 0.0, 0.0, 0.08, 0.0, 0.1, 0.1], "other_optical_frequencies_cm-1": [18, 19, 20, 23, 24, 24, 25, 27, 27, 28, 30, 31, 32, 33, 33, 33, 34, 35, 36, 37, 37, 39, 39, 40, 40, 40, 42, 44, 44, 45, 45, 46, 47, 47, 48, 49, 51, 52, 54, 56, 57, 58, 58, 59, 63, 63, 63, 64, 65, 69, 71, 74, 76, 77, 78, 78, 128, 128, 143, 143, 152, 158, 162, 165, 166], "highest_polar_longitudinal_frequency_cm-1": 170}, "ground_state": {"method": "r²SCAN+rVV10", "program": "dft", "energy_above_hull_meV_per_atom": 0, "magnetic_order": "none"}, "notes_on_the_results": {"notes": ["Of the 3.16 that the ions add to the mean permittivity, 0.37 comes from the vibration at 45 cm⁻¹ (kinetic energy 55% Cs and 38% I), 0.37 from that at 66 cm⁻¹ (53% Cs and 47% I) and 0.30 from that at 60 cm⁻¹ (63% I and 32% Cs). The lowest vibration that adds 0.1 or more is at 21 cm⁻¹ (85% I and 14% Cs), and adds 0.16. The polar vibrations' mean frequency, weighted by what each adds and taken over inverse squares, is 44 cm⁻¹.", "The lowest optical vibration's kinetic energy is 84% I and 11% Cs, and the highest one's 56% Cd and 44% I.", "The lowest frequency is too near zero to tell whether the crystal would distort, since for such a vibration a real one under 20 cm⁻¹ can't be told from an imaginary one.", "The structure's symmetry forbids piezoelectricity.", "The remaining notes are on the crystal's structure and ground state.", "The ground state's band edges weren't searched for again with spin–orbit coupling, so its gap with that may be too wide."]}, "run_times": {"this_property": ["r²SCAN+rVV10 finite-difference Γ-point phonons with their ground state (36 atoms, 8 k-points): 11 min on 16 vCPUs (Intel Xeon).", "r²SCAN DFPT permittivity and Born charges with their ground state (36 atoms, 8 k-points, further k-points of its own for the field's response): 2.7 min on 16 vCPUs (Intel Xeon).", "Together these used 3.6 vCPU-hours."]}}